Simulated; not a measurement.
{"formula": "SrUBr6", "space_group": "C2/c", "property": "orbital make-up of the electronic states", "method": {"name": "r²SCAN+rVV10, with Löwdin's projections of the states", "program": "our DFT code", "known_error": "In our tests on 61 crystals, our DFT code and VASP agreed within 0.05 eV on a centre and 1 point on a share nine times in ten, but another choice of orbitals often changes a share by 10 to 60% of itself, and typically moves a centre by 0.1 eV, or by 0.3 for an early metal's d and 0.7 for a metal's p."}, "notes": ["Our DFT code projects the states on free atoms' orbitals, made orthogonal by Löwdin's method, and our own script averages over energy, so counts and shares are approximate.", "A shell's centre is the mean energy of the middle 80% of its filled states, over all its element's atoms, and its marks are the means around their 10% and 90% points. Its count includes its share of the bonds, so a formally empty shell has one too.", "Energies are from the valence-band top, and states are counted down to −12 eV, or −17 for U 6d and Br 4p. A shell may have gaps between its marks, so its centre is a mean and needn't be a level. Weight in a distant band can pull a mark far out, and the centre too.", "In reality the 5f states of U are much changed by spin–orbit coupling and by correlation, which are left out, so their figures are only a rough guide.", "The shares of the highest filled and the lowest empty state are means over any states that are degenerate with them. Those within 0.3 eV can differ, since a flatter band nearby can outweigh that state.", "The rest of the states lies in shells that aren't named, such as most elements' outer s, or in no orbital, as between the atoms. Most metals' empty p shells aren't projected on, so their neighbours' counts and shares take in part of that weight.", "The empty d shell of Sr is projected on for the shares, and not for the counts.", "The d shells of Sr and U are wide enough to take in part of the neighbours' states, so their weight in the filled states can be too high.", "These states are calculated without spin–orbit coupling, which would split Br 4p.", "The remaining notes are on the crystal's structure and ground state.", "A partly filled 5f shell has several states in r²SCAN, and a calculation can end in one that is up to 0.1 eV per atom above the lowest, with another gap and another ranking of the magnetic orders.", "The ground state's moments on uranium are the spins alone, without the orbital moments that spin–orbit coupling brings. The real moments on uranium, and their order, may be quite different, or they may vanish.", "r²SCAN puts the filled 5f levels of uranium too high and the empty ones too low, so the real gap may be much wider than r²SCAN's, as it was by 1.5 to 2 eV in our tests of three dioxides.", "With spin–orbit coupling a gap in r²SCAN+rVV10 is usually too narrow, so it needn't be nearer the real one than the gap without.", "r²SCAN+rVV10 can choose the wrong magnetic order, or give one to a crystal that really has none."], "caution": "The crystal's structure or ground state is in some doubt; see the notes after the results.", "structure": {"cell": {"a": 7.634, "b": 12.697, "c": 12.715, "beta": 101.81}, "sites": [["Sr", "4e", 0, 0.0775, 0.25], ["U", "4e", 0, 0.4172, 0.25], ["Br", "8f", 0.107, 0.2625, 0.1225], ["Br", "8f", 0.1136, 0.4259, 0.6278], ["Br", "8f", 0.1533, 0.0839, 0.6195]], "relaxed_in": "r²SCAN+rVV10", "starting_structure": "a guess, made by putting other elements into another crystal's structure, and relaxing or resizing it with learned potentials"}, "values": {"filled_shells": {"U 6d": {"electrons_per_atom": 2.2, "centre_eV": null, "lower_mark_eV": null, "upper_mark_eV": -2.4}, "U 5f": {"electrons_per_atom": 2.8, "centre_eV": -0.72, "lower_mark_eV": -2.3, "upper_mark_eV": 0.0}, "Br 4p": {"electrons_per_atom": 5.4, "centre_eV": -2.41, "lower_mark_eV": -3.4, "upper_mark_eV": -1.6}}, "shares_within_0.3_eV_of_the_valence_band_top_percent": {"U 5f": 87, "Br 4p": 11, "the rest": 1}, "shares_within_0.3_eV_of_the_conduction_band_bottom_percent": {"U 5f": 92, "Br 4p": 7}, "shares_of_the_highest_filled_state_percent": {"U 5f": 86, "Br 4p": 14}, "shares_of_the_lowest_empty_state_percent": {"U 5f": 93, "Br 4p": 6, "the rest": 1}, "other_spins_edge_below_the_valence_band_top_eV": 1.36, "other_spins_edge_above_the_conduction_band_bottom_eV": 0.95, "top_and_bottom_have_opposite_spins": false}, "ground_state": {"method": "r²SCAN+rVV10", "program": "our DFT code", "energy_above_hull_meV_per_atom": 38, "magnetic_order": "ferromagnetic", "kind_of_order_is_decided_in_this_method": false}, "notes_on_the_results": {"notes": ["Part of U 6d lies far down, among the s bands, which pull its lower mark down to −14.6 eV, and can pull its centre too, which comes out at −4.64 eV, so neither is given as a value.", "The remaining notes are on the crystal's structure and ground state.", "The magnetic order is undecided, since the states that were compared may fill their orbitals differently."]}, "run_times": {"this_property": ["Our DFT code, r²SCAN+rVV10 single point with density of states, 2 runs (16 atoms, 75 k-points, 405-point k-mesh for the density of states, spin-polarised): 4.6 to 5.9 min each on 16 vCPUs (Intel Xeon).", "Of these, the runs added for the analysis of the shells (methods run: r²SCAN+rVV10) used 74 vCPU-minutes.", "Of these, the runs added for the analysis of the band edges (methods run: r²SCAN+rVV10) used 95 vCPU-minutes.", "A calculation may also rest on runs that weren't added for it."]}}